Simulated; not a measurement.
{"formula": "HfNbRh6", "space_group": "P-6m2", "property": "relaxed structure and formation energy", "method": {"name": "r²SCAN", "program": "dft", "known_error": "On alloys and other crystals with few anions or none in our tests, it missed measured formation enthalpies by 0.05 eV per atom and volumes by 1.5% on average. Its competing phases and elements may have used any of our builds. Put on one zero, their energies agreed within 0.13 meV per atom in nine of ten, but about one magnetic run in fifty ended in another state."}, "notes": ["A learned potential took the relaxation's first steps, and DFT finished it. No distortion of lower symmetry was looked for, except any that an order of spins or orbitals brings, so the crystal may be unstable against one.", "The values with spin–orbit coupling rest on a further run, with no atom moved. All the others leave it out.", "The hull is built from a list of measured and predicted phases of these elements, in the same method. Most of those were relaxed by a learned potential and then loosely by DFT, which in a few left the potential's cell as it was.", "In our tests the cohesive energies of 22 transition metals missed by 0.4 eV per atom on average, and a compound carries its elements' errors in proportion.", "The states at the Fermi level are averaged over about 0.1 eV.", "A label such as Rh1 counts that element's sites, in the structure's order.", "The formation energy is relative to hcp Hf, bcc Nb and fcc Rh."], "values": {"formation_energy_eV_per_atom": -0.647, "energy_above_hull_meV_per_atom": 41, "cohesive_energy_eV_per_atom": 6.33, "band_gap_eV": 0.0, "states_at_fermi_level_per_eV_per_atom": 0.85, "unenhanced_sommerfeld_coefficient_mJ_per_K2_per_mol_of_atoms": 1.99, "density_g_per_cm3": 12.5, "volume_Å3_per_atom": 14.76, "magnetic_order": "none", "formation_energy_with_spin_orbit_eV_per_atom": -0.647, "band_gap_with_spin_orbit_eV": 0.0, "states_at_fermi_level_with_spin_orbit_per_eV_per_atom": 0.85, "dimensions_of_bonding": 3, "is_polar": false, "nearest_neighbours_Å": {"Rh–Rh": 2.7, "Nb–Rh": 2.74, "Hf–Rh": 2.76}, "neighbours": {"Hf": "12 Rh (6 at 2.76 and 6 at 2.77 Å) [anticuboctahedron]", "Nb": "12 Rh (6 at 2.74 and 6 at 2.77 Å) [anticuboctahedron]", "Rh1": "8 Rh (4 at 2.72, 2 at 2.74 and 2 at 2.81 Å), 2 Nb at 2.74 Å and 2 Hf at 2.77 Å [anticuboctahedron]", "Rh2": "8 Rh (2 at 2.70, 4 at 2.72 and 2 at 2.85 Å), 2 Hf at 2.76 Å and 2 Nb at 2.77 Å [anticuboctahedron]"}, "shortest_distances_of_other_pairs_Å": {"Hf–Nb": 3.89}, "lowest_mixture_of_other_formulas": [{"formula": "HfRh3", "space_group": "Pm-3m", "share_of_atoms": 0.5, "formation_energy_eV_per_atom": -0.779, "structure_is_from": "the Materials Project"}, {"formula": "NbRh3", "space_group": "P6_3/mmc", "share_of_atoms": 0.5, "formation_energy_eV_per_atom": -0.582, "structure_is_from": "the Materials Project"}], "energy_above_that_mixture_meV_per_atom": 33}, "structure": {"cell": {"a": 5.547, "c": 4.432}, "sites": [["Hf", "1a", 0, 0, 0], ["Nb", "1d", "1/3", "2/3", 0.5], ["Rh", "3j", 0.5019, 0.4981, 0], ["Rh", "3k", 0.8287, 0.1713, 0.5]], "relaxed_in": "r²SCAN", "before_relaxation": {"source": "a calculated one from the Alexandria database", "space_group": "P-6m2", "cell": {"a": 5.597, "c": 4.473}, "sites": [["Hf", "1a", 0, 0, 0], ["Nb", "1d", "1/3", "2/3", 0.5], ["Rh", "3j", 0.5014, 0.4986, 0], ["Rh", "3k", 0.8298, 0.1702, 0.5]]}}, "notes_on_the_results": {"notes": ["The crystal lies 41 meV per atom above another structure of this formula, one built by analogy with a form of HfNbIr₆, in space group P4/mmm. That structure has a formation energy of −0.688 eV per atom and 14.7 Å³ per atom, and is listed with 8 atoms in its primitive cell. On its own mesh of k-points, that structure's gap is zero in r²SCAN.", "No lower state came from starting with parallel or opposed spins. The first, coarse run had moments, which died in the relaxation."]}, "run_times": {"relaxation_and_ground_state": ["The learned potential PET-MAD, first guess at the structure, which DFT may not use (8 atoms): 10 s on 4 vCPUs (AMD EPYC).", "r²SCAN single point, 13 runs (8 atoms): from 7 s (80 k-points, spin-polarised) to 27 s (392 k-points, spin-polarised, light settings) on 4 vCPUs (AMD EPYC), summing to 3.0 min.", "r²SCAN single point (8 atoms, 392 k-points, spin-polarised, light settings): 15 s on 16 vCPUs (AMD EPYC).", "r²SCAN relaxation, 2 runs (8 atoms, 441 k-points, spin-polarised, 5 steps): 13 to 14 s each on 16 vCPUs (AMD EPYC).", "r²SCAN single point with band energies (8 atoms, 441 k-points, bands at 166 k-points): 16 s on 4 vCPUs (AMD EPYC).", "r²SCAN single point with density of states (8 atoms, 189 k-points, 1,512-point k-mesh for the density of states): 36 s on 4 vCPUs (Intel Xeon).", "r²SCAN+SOC single point with density of states (8 atoms, 189 k-points, 1,512-point k-mesh for the density of states): 23 s on 16 vCPUs (AMD EPYC).", "Together these used 33 vCPU-minutes."]}}